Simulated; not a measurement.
{"stack_from_the_bottom_up": "Al3Sc(111) | about 5 Å of melt-quenched TiN | Al3Sc(111)", "subject": "The electrical resistance and the adhesion of a thin melt-quenched film between two conductors, as at the floor of a via in a chip's wiring.", "series": ["Conductors on both sides of about 5 Å of melt-quenched TiN (what changes is the conductor)", "Films of melt-quenched TiN between two crystals of Al3Sc(111) (what changes is the film's thickness)"], "method": {"structure": "Plane-wave PAW r²SCAN in our DFT code, at 0 K, with a smooth cutoff centred on 510 eV and no spin–orbit coupling. The slab has 160 atoms and 87 Å², with vacuum beyond it and a dipole correction. Its crystals share one plane lattice, at which each bulk was relaxed along the normal. Each lead's outer planes keep that bulk's spacing, and the upper ones move as one block. The rest was relaxed with 12 k-points in the plane and 0.2 eV of Gaussian smearing, without spin.", "search": "The film's atoms were placed at random and heated to 4750 K between frozen leads, at a chosen density, on the learned potential PET-MAD-XS. It was cooled at once or within up to 7 ps (with every mass set to 40 u), and then briefly warmed to 700 K with the leads and its thickness free. Of 45 such quenches, PET-MAD picked the lowest that kept both leads whole and were nowhere much ordered, or else the least ordered. r²SCAN relaxed 3, which can order one further, and its lowest is given. So they're small samples of a very fast quench, chosen against order, and neither the film's lowest form nor a deposited film.", "resistance": "Landauer transmission at zero bias between two semi-infinite perfect crystals, from plane-wave PAW DFT in our DFT code, in r²SCAN, PBEsol and LAK (the meta-GGA of Lebeda, Aschebrock and Kümmel), all on one structure. The junction's potential comes from a slab of 256 atoms, with about 15 Å or more of each crystal, k-points that span 38 Å or more, a Gaussian smearing of 0.1 eV and no search for lower electronic states. Each crystal's potential comes from a bulk run of its own. The plane waves fade out smoothly around 510 eV in r²SCAN, 480 eV in PBEsol and 570 eV in LAK. The conductance per area, G, is averaged over the electrons' energies at 300 K, with the atoms at rest, and is summed over 74 inequivalent k-points in r²SCAN, on a fixed mesh of 12×12. With G₁ and G₂ the perfect crystals' ballistic conductances, the specific resistance is 1/G − (1/G₁ + 1/G₂)/2, a formula that takes the arriving electrons' directions to be randomised. 1 fΩ m² is 10⁻¹⁵ Ω m².", "adhesion": "The stack is parted at the weakest rigid cut that was found, which may run through the film, along one of its faces or just inside a lead. The rigid work of separation leaves each half's atoms as they were. The potentials ranked 111 partings, and r²SCAN their best 2. The relaxed work is the same cut's, and is lowered by any energy that the quenched film frees by rearranging, so that cut or another may relax to much less. The whole film is also parted rigidly from each lead, which strips off any of its light atoms that have bonded to that lead, and can leave one with no neighbour. Each half keeps the stack's plane lattice, and for the relaxed work was shaken and relaxed by r²SCAN, with no search for reconstructions. The energies are single points with 22 k-points and 0.15 eV of smearing, extrapolated to none, each with a search for lower electronic states, which tries other magnetic orders in r²SCAN only. PBEsol and RPBE use r²SCAN's structures, scaled evenly to their own mean volume of the two leads."}, "checks_and_errors": {"resistance": "This method missed its lab check. On sharp joins of 27 pairs of elemental metals, the main method differed from the resistances measured in cold, mostly sputtered multilayers by a factor of 1.8 on average, with 16 too high, and several off by over threefold. A magnet counted by a quarter of the sum of its two spins' resistances. Without the 4 pairs that mix most in those samples the mean factor was 1.6. Where two pairs' measurements differ by over 75%, it ordered them rightly 83% of the time. Through a layer of h-BN it was many orders of magnitude under the one measurement, whose transferred sheet may not have been in clean contact. We found no usable measurement for a conducting liner, a residue or a compound's join. As a second code, SIESTA with TBtrans repeated 88 of our smaller junctions in PBEsol, on the same structures and by the same formula. Of those, 53 had a liner or residue, and 81 were drawn at random. It gave no result on 2 more. It hadn't finished 2 more. Our DFT code's whole resistance differed from SIESTA's by a median 1.9%, and by at most 17%.", "adhesion": "Works of adhesion missed our lab check, on 12 similar pairs, nearly all with Cu. Clean cells at 0 K differed from the measurements, most of which were made hot, by 99% of their size on average (10 too high).", "our_tests_of_these_stacks": "In 12 stacks without a quenched film, longer leads with refined k-points moved the resistance by under 4%, but by 9% through graphene, and in eight denser k-points moved the work by under 1%. The other samples show how much the arrangement matters. No wider repeat or slower quench was tried.", "limits": "Each sample is one small periodic patch, whose atoms are at rest. Semilocal functionals can make an oxide or a nitride conduct too well."}, "layers_in_r²SCAN": {"lower Al3Sc": {"crystal": "L12", "surface_cells": 3, "principal_strains_in_the_plane_percent": [0.0, 0.0], "strain_along_the_normal_percent": 0.0}, "TiN": {"atoms": {"Ti": 20, "N": 20}, "atoms_per_nm2": 46.1, "range_of_their_heights_A": 5.1}, "upper Al3Sc": {"crystal": "L12", "surface_cells": 3, "principal_strains_in_the_plane_percent": [0.0, 0.0], "strain_along_the_normal_percent": 0.0, "least_angle_between_its_closest_rows_and_those_of_the_crystal_below_deg": 0, "orientation": "the lower lead's"}}, "resistance": {"by_method": {"r²SCAN": {"specific_resistance_fOhm_m2": 4.72, "conductance_per_fOhm_m2": 0.1521, "perfect_crystal's_ballistic_conductance_per_fOhm_m2": 0.54, "percent_of_channels_reflected": 71.8, "change_in_the_resistance_on_every_other_k_point_percent": 0.0}, "PBEsol": {"specific_resistance_fOhm_m2": 4.45, "conductance_per_fOhm_m2": 0.1589, "perfect_crystal's_ballistic_conductance_per_fOhm_m2": 0.541, "percent_of_channels_reflected": 70.6, "change_in_the_resistance_on_every_other_k_point_percent": 0.3}, "LAK": {"specific_resistance_fOhm_m2": 4.87, "conductance_per_fOhm_m2": 0.1488, "perfect_crystal's_ballistic_conductance_per_fOhm_m2": 0.54, "percent_of_channels_reflected": 72.4, "change_in_the_resistance_on_every_other_k_point_percent": 0.6}}, "range_across_methods_as_percent_of_their_mean": 9.0, "what_it_adds_to_a_via_of_10_by_10_nm_in_r²SCAN_ohm": 47.2}, "adhesion": {"the weakest cut": {"rigid_work_of_separation_J_m2": {"r²SCAN": 2.55, "PBEsol": 2.65, "RPBE": 2.13}, "relaxed_work_of_separation_J_m2": {"r²SCAN": 2.39, "PBEsol": 2.52, "RPBE": 2.0}, "where": "The cut leaves the film whole, and tears 9 Al + 3 Sc from the lower lead.", "work_functions_of_the_relaxed_faces_in_r²SCAN_eV": {"lower half": 4.33, "upper half": 4.27}}, "lower Al3Sc | TiN": {"rigid_work_of_parting_the_whole_film_from_that_lead_J_m2": {"r²SCAN": 3.94, "PBEsol": 4.09, "RPBE": 3.28}}, "TiN | upper Al3Sc": {"rigid_work_of_parting_the_whole_film_from_that_lead_J_m2": {"r²SCAN": 6.17, "PBEsol": 6.29, "RPBE": 5.16}}}, "other_samples": [{"upper_lead's_orientation": "turned by 180° about the normal from the given form's", "r²SCAN_energy_over_the_given_form_J_m2": 0.248, "r²SCAN_specific_resistance_fOhm_m2": 3.86, "r²SCAN_rigid_work_of_separation_J_m2": 2.47, "r²SCAN_relaxed_work_of_separation_J_m2": 2.1, "notes": ["The film is partly ordered.", "The cut leaves the film whole, and tears 9 Al + 3 Sc from the lower lead.", "As the halves relaxed, none of the film's 40 atoms moved by over 0.5 Å, and the furthest went 0.3 Å.", "On parting, 1 Al of the leads moved by over 1 Å (up to 1.7), and the relaxed work includes whatever that rebuilding gains."]}, {"r²SCAN_energy_over_the_given_form_J_m2": 0.307, "r²SCAN_specific_resistance_fOhm_m2": 4.03, "spin": "Unlike the given form's, its transmission has moments of up to 0.3 μB.", "r²SCAN_rigid_work_of_separation_J_m2": 2.31, "r²SCAN_relaxed_work_of_separation_J_m2": 2.1, "notes": ["The film is disordered, apart from any layering.", "The cut leaves the film whole, and tears 9 Al + 3 Sc from the lower lead.", "As the halves relaxed, none of the film's 40 atoms moved by over 0.5 Å, and the furthest went 0.2 Å."]}], "with_copper_for_comparison": {"Cu(111) | about 5 Å of melt-quenched TiN | Cu(111)": {"specific_resistance_fOhm_m2": {"r²SCAN": 2.39, "PBEsol": 2.23, "LAK": 2.48}, "rigid_work_of_separation_J_m2": {"r²SCAN": 1.71, "PBEsol": 1.89, "RPBE": 1.11}, "notes": ["The cut parts the whole film cleanly from the upper lead."]}}, "bonds_and_charges_in_r²SCAN": {"TiN": {"its_atoms": {"N": {"atoms": 20, "mean_bader_charge_e": -2.01}, "Ti": {"atoms": 20, "mean_bader_charge_e": 1.38}}, "their_neighbours": {"N-N": {"shortest_A": 2.46}, "N-Al": {"shortest_A": 1.87, "within_2.3_A": {"for_each_atom": 1.1, "mean_A": 1.98}}, "N-Sc": {"shortest_A": 2.08, "within_2.59_A": {"for_each_atom": 0.6, "mean_A": 2.21}}, "N-Ti": {"shortest_A": 1.93, "within_2.59_A": {"for_each_atom": 4.0, "mean_A": 2.13}}, "Ti-N": {"shortest_A": 1.93, "within_2.59_A": {"for_each_atom": 4.0, "mean_A": 2.13}}, "Ti-Al": {"shortest_A": 2.61, "within_3.19_A": {"for_each_atom": 1.7, "mean_A": 2.88}}, "Ti-Sc": {"shortest_A": 2.92, "within_3.48_A": {"for_each_atom": 0.9, "mean_A": 3.15}}, "Ti-Ti": {"shortest_A": 2.57, "within_3.48_A": {"for_each_atom": 7.3, "mean_A": 2.94}}}, "the_leads'_atoms_that_it_touches_beyond_that_range": {"Al": {"atoms": 18, "mean_bader_charge_e": 0.2}, "Sc": {"atoms": 6, "mean_bader_charge_e": 1.48}}}, "the leads' deeper relaxed planes": {"lower Al3Sc": {"Al": {"atoms": 18, "mean_bader_charge_e": -0.42}, "Sc": {"atoms": 6, "mean_bader_charge_e": 1.27}}, "upper Al3Sc": {"Sc": {"atoms": 6, "mean_bader_charge_e": 1.28}, "Al": {"atoms": 18, "mean_bader_charge_e": -0.45}}}, "net_bader_charge_e_per_nm2": {"lower Al3Sc": 3.2, "TiN": -14.5, "upper Al3Sc": 11.3}}, "notes": ["The film is disordered, apart from any layering: in its most ordered slice of 16 heavy atoms, the strongest Bragg peak off the normal has 0.74 of a lattice's amplitude, against 0.65 for random places.", "Of its 20 N atoms, the lower lead bonds to 5 and the upper to 8. So its formula is only what was put in, and its own metal has less N to itself than in bulk TiN.", "As the halves relaxed, none of the film's 40 atoms moved by over 0.5 Å, and the furthest went 0.1 Å."], "structure": {"about": "The relaxed slab. Its first 24 atoms and its next 24 are perfect crystal, which the lower and the upper lead continue.", "cell_A": [[10.0101, 0.0, 0.0], [-5.005, 8.669, 0.0], [0.0, 0.0, 40.0]], "atoms_A": [["Al", -1.668, 5.779, 8.859], ["Al", 3.337, 2.89, 8.859], ["Al", 8.342, 0.0, 8.859], ["Al", 0.834, 1.445, 8.859], ["Al", 0.834, 7.224, 8.859], ["Al", 5.839, 4.334, 8.859], ["Al", 0.834, 4.334, 8.859], ["Al", 5.839, 1.445, 8.859], ["Al", -4.171, 7.224, 8.859], ["Sc", -1.668, 2.89, 8.859], ["Sc", 3.337, 0.0, 8.859], ["Sc", 3.337, 5.779, 8.859], ["Al", 1.668, 0.0, 6.5], ["Al", 1.668, 5.779, 6.5], ["Al", 6.673, 2.89, 6.5], ["Al", -0.834, 4.334, 6.5], ["Al", 4.171, 1.445, 6.5], ["Al", 4.171, 7.224, 6.5], ["Al", -0.834, 7.224, 6.5], ["Al", 4.171, 4.334, 6.5], ["Al", -0.834, 1.445, 6.5], ["Sc", -3.337, 5.779, 6.5], ["Sc", 1.668, 2.89, 6.5], ["Sc", 6.673, 0.0, 6.5], ["Sc", 7.825, 2.507, 30.345], ["Sc", -2.185, 8.286, 30.345], ["Sc", 2.82, 5.397, 30.345], ["Al", 0.318, 3.952, 30.345], ["Al", 5.323, 1.062, 30.345], ["Al", 5.323, 6.841, 30.345], ["Al", 0.318, 1.062, 30.345], ["Al", 0.318, 6.841, 30.345], ["Al", 5.323, 3.952, 30.345], ["Al", -2.185, 5.397, 30.345], ["Al", 2.82, 2.507, 30.345], ["Al", 2.82, 8.286, 30.345], ["Sc", 4.489, 8.286, 32.704], ["Sc", -0.516, 5.397, 32.704], ["Sc", 4.489, 2.507, 32.704], ["Al", 1.986, 1.062, 32.704], ["Al", 1.986, 6.841, 32.704], ["Al", 6.991, 3.952, 32.704], ["Al", -3.019, 6.841, 32.704], ["Al", 1.986, 3.952, 32.704], ["Al", 6.991, 1.062, 32.704], ["Al", -0.516, 2.507, 32.704], ["Al", -0.516, 8.286, 32.704], ["Al", 4.489, 5.397, 32.704], ["Al", -1.758, 5.72, 15.806], ["Al", 3.256, 2.883, 16.026], ["Al", 8.161, 0.126, 15.857], ["Al", 0.912, 1.308, 16.208], ["Al", 0.925, 7.087, 15.815], ["Al", 5.863, 4.351, 15.983], ["Al", 0.932, 4.417, 16.054], ["Al", 5.801, 1.7, 16.18], ["Al", -4.065, 7.213, 16.149], ["Sc", -1.505, 2.989, 16.563], ["Sc", -1.469, 8.557, 15.996], ["Sc", 3.441, 5.813, 15.89], ["Al", 1.659, 0.018, 13.689], ["Al", 1.692, 5.758, 13.582], ["Al", 6.689, 2.89, 13.736], ["Al", -0.85, 4.296, 13.654], ["Al", 4.165, 1.446, 13.602], ["Al", 4.179, 7.284, 13.599], ["Al", -0.849, 7.213, 13.545], ["Al", 4.187, 4.307, 13.597], ["Al", -0.858, 1.501, 13.709], ["Sc", 6.63, 5.81, 13.532], ["Sc", 1.674, 2.878, 13.6], ["Sc", 6.628, -0.003, 13.523], ["Al", 0.0, 2.889, 11.237], ["Al", 4.997, 0.001, 11.205], ["Al", 5.003, 5.782, 11.21], ["Al", -2.5, 7.229, 11.21], ["Al", 2.505, 4.318, 11.213], ["Al", 7.517, 1.457, 11.231], ["Al", 2.506, 1.437, 11.243], ["Al", 2.508, 7.228, 11.203], ["Al", -2.492, 4.326, 11.234], ["Sc", 0.002, 0.016, 11.285], ["Sc", 0.002, 5.769, 11.246], ["Sc", 5.016, 2.888, 11.271], ["Sc", 7.635, 2.457, 23.128], ["Sc", -2.266, 8.194, 22.988], ["Sc", 2.754, 5.565, 23.357], ["Al", 0.257, 3.933, 23.068], ["Al", 5.194, 1.119, 23.208], ["Al", 5.331, 6.799, 23.292], ["Al", 0.239, 1.112, 23.195], ["Al", 0.263, 6.755, 23.072], ["Al", 5.251, 4.1, 23.197], ["Al", -2.073, 5.279, 23.236], ["Al", 2.885, 2.601, 23.145], ["Al", 2.844, 8.346, 23.333], ["Sc", 4.486, 8.287, 25.635], ["Sc", -0.472, 5.371, 25.588], ["Sc", 4.482, 2.543, 25.643], ["Al", 2.016, 1.042, 25.553], ["Al", 1.98, 6.837, 25.74], ["Al", 7.01, 3.937, 25.596], ["Al", -2.986, 6.842, 25.566], ["Al", 1.988, 3.921, 25.588], ["Al", 6.95, 1.069, 25.607], ["Al", -0.53, 2.5, 25.541], ["Al", -0.504, 8.283, 25.476], ["Al", 4.518, 5.406, 25.615], ["Sc", 6.164, 5.396, 27.947], ["Sc", 1.146, 2.499, 27.923], ["Sc", 1.132, 8.302, 27.959], ["Al", -1.355, 6.846, 27.966], ["Al", 3.643, 3.961, 27.985], ["Al", 8.647, 1.073, 27.975], ["Al", -1.352, 3.95, 27.971], ["Al", 3.641, 1.057, 27.972], ["Al", 3.659, 6.856, 28.009], ["Al", -3.844, 8.285, 27.973], ["Al", 1.139, 5.393, 27.998], ["Al", 6.151, 2.511, 27.991], ["N", 3.524, 7.359, 19.868], ["Ti", 4.973, 8.255, 20.891], ["Ti", 3.893, 1.461, 18.428], ["Ti", 6.703, 2.35, 18.952], ["N", -1.35, 3.824, 21.934], ["Ti", -0.763, 5.022, 20.496], ["N", -1.945, 6.275, 19.403], ["Ti", -1.038, 8.015, 20.298], ["Ti", 2.024, 1.405, 20.677], ["Ti", 1.103, 3.067, 18.487], ["N", 2.904, 2.821, 19.558], ["N", -3.041, 8.084, 20.787], ["Ti", 4.257, 5.593, 20.652], ["Ti", -0.454, 6.168, 18.033], ["Ti", -0.91, 2.298, 20.503], ["N", 2.709, 7.434, 17.117], ["N", 3.676, 1.182, 22.011], ["Ti", 0.986, 8.509, 18.054], ["N", 7.405, 1.324, 17.335], ["Ti", 7.013, 4.995, 18.41], ["Ti", -3.024, 8.053, 18.659], ["N", 1.869, 7.181, 22.218], ["Ti", 4.607, 2.613, 20.78], ["N", 8.692, 0.838, 21.971], ["N", -1.221, 6.56, 21.926], ["Ti", 2.359, 6.223, 18.667], ["N", 1.188, 2.508, 22.197], ["Ti", -3.242, 6.057, 20.97], ["N", 0.827, 5.117, 19.32], ["N", 0.392, 1.034, 19.434], ["Ti", 4.104, 4.034, 18.365], ["Ti", 8.857, 0.105, 18.376], ["N", 2.516, 4.402, 17.205], ["Ti", 1.944, 4.157, 20.742], ["N", 5.686, 4.319, 19.783], ["Ti", 7.091, 0.057, 20.784], ["N", -1.582, 3.52, 19.004], ["N", -1.036, 8.165, 18.119], ["N", 3.632, 4.109, 22.034], ["N", 5.481, 0.893, 19.78]]}, "run_times": ["r²SCAN relaxation of a bulk crystal, in our DFT code (4 atoms): 11 s on 16 vCPUs (AMD EPYC).", "r²SCAN relaxation of the bulk crystals on their common plane lattice, in our DFT code (4 atoms): 20 s on 16 vCPUs (AMD EPYC).", "melting and quenching of the film with the learned potentials PET-MAD-XS and PET-MAD (160 atoms): 1,043 s on 16 vCPUs (Intel Xeon).", "r²SCAN relaxation of the stack, in our DFT code, 3 runs (160 atoms): 31 to 38 s each on one H100.", "r²SCAN single point, in our DFT code, 11 runs (100 to 160 atoms): 57 to 142 s each on one H100.", "search for the weakest rigid cut with the learned potentials PET-MAD-XS and PET-MAD, 3 runs (160 atoms): 103 to 162 s each on 16 vCPUs (AMD EPYC, Intel Xeon).", "r²SCAN single point, in our DFT code, 12 runs (48 to 100 atoms): 316 to 3,974 s each on 16 vCPUs (AMD EPYC, Intel Xeon).", "r²SCAN relaxation of one of the parted halves, in our DFT code, 3 runs (48 atoms): 108 to 146 s each on 16 vCPUs (Intel Xeon).", "PBEsol relaxation of a bulk crystal, in our DFT code (4 atoms): 15 s on 16 vCPUs (AMD EPYC).", "PBEsol single point, in our DFT code, 4 runs (48 to 60 atoms): 381 to 532 s each on 16 vCPUs (Intel Xeon).", "RPBE relaxation of a bulk crystal, in our DFT code (4 atoms): 18 s on 16 vCPUs (AMD EPYC).", "RPBE single point, in our DFT code, 4 runs (48 to 60 atoms): 181 to 434 s each on 16 vCPUs (AMD EPYC, Intel Xeon).", "r²SCAN relaxation of one of the parted halves, in our DFT code (112 atoms): 463 s on 32 vCPUs (Intel Xeon).", "PBEsol single point, in our DFT code, 3 runs (100 to 112 atoms): 22 to 39 s each on one H100.", "RPBE single point, in our DFT code, 3 runs (100 to 112 atoms): 25 to 34 s each on one H100.", "PBEsol single point, in our DFT code, 2 runs (112 to 160 atoms): 242 to 766 s each on 32 vCPUs (AMD EPYC, Intel Xeon).", "RPBE single point, in our DFT code, 2 runs (112 to 160 atoms): 333 to 619 s each on 32 vCPUs (Intel Xeon).", "r²SCAN single point, in our DFT code, in which at least one calculation stopped for want of memory: 1,186 s on 16 vCPUs (AMD EPYC).", "r²SCAN transmission in our DFT code, 3 runs (256 atoms): 110 to 244 s each on one H100.", "PBEsol transmission in our DFT code (256 atoms): 104 s on one H100.", "LAK transmission in our DFT code (256 atoms): 141 s on one H100.", "r²SCAN single point, in our DFT code, 2 runs (112 atoms): 1,456 to 1,922 s each on 32 vCPUs (AMD EPYC, Intel Xeon).", "r²SCAN relaxation of one of the parted halves, in our DFT code, 2 runs (112 atoms): 22 to 27 s each on one H100."]}